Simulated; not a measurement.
{"formula": "SrMgSnSe4", "space_group": "Fdd2", "property": "relaxed structure and ground state", "method": {"name": "PBE+D3", "program": "dft", "in_general": "The crystal is relaxed with density functional theory in a plane-wave PAW code, using PBE+D3, with spin. That is PBE, a GGA functional, with the D3(BJ) correction for dispersion forces. DFT starts from a learned potential's guess (PET-MAD or PET-OMat) where that lies near the starting structure, and from the starting structure too where the guess goes far. A few collinear magnetic orders are tried wherever a moment survives, and the relaxation keeps the starting symmetry unless such an order lowers it. All this is at 0 K, for perfectly ordered crystals, without zero-point energy, spin–orbit coupling or a Hubbard U."}, "structure": {"cell": {"a": 21.623, "b": 21.808, "c": 13.365}, "sites": [["Sr", "8a", 0, 0, 0], ["Sr", "8a", 0, 0, 0.4964], ["Sr", "16b", 0.0017, 0.2472, 0.9978], ["Mg", "16b", 0.0737, 0.3743, 0.2829], ["Mg", "16b", 0.1129, 0.3765, 0.7505], ["Sn", "16b", 0.0691, 0.1252, 0.2071], ["Sn", "16b", 0.115, 0.1247, 0.7476], ["Se", "16b", 0.032, 0.1232, 0.8806], ["Se", "16b", 0.0341, 0.3757, 0.6109], ["Se", "16b", 0.0348, 0.3742, 0.103], ["Se", "16b", 0.0366, 0.1268, 0.3892], ["Se", "16b", 0.1232, 0.2163, 0.6281], ["Se", "16b", 0.1238, 0.0351, 0.6242], ["Se", "16b", 0.124, 0.0331, 0.1282], ["Se", "16b", 0.1242, 0.216, 0.125]], "relaxed_in": "PBE+D3", "starting_structure": "a measured one from the Crystallography Open Database", "before_relaxation": {"space_group": "Fdd2", "cell": {"a": 21.76, "b": 21.858, "c": 13.406}, "sites": [["Sr", "8a", 0, 0, 0], ["Sr", "8a", 0, 0, 0.4958], ["Sr", "16b", 0.002, 0.2473, 0.9963], ["Mg", "16b", 0.0738, 0.3746, 0.2809], ["Mg", "16b", 0.1118, 0.3765, 0.7493], ["Sn", "16b", 0.0693, 0.1251, 0.2063], ["Sn", "16b", 0.1148, 0.1246, 0.7467], ["Se", "16b", 0.0317, 0.1232, 0.875], ["Se", "16b", 0.0323, 0.3758, 0.614], ["Se", "16b", 0.0377, 0.3743, 0.1014], ["Se", "16b", 0.0395, 0.1267, 0.3861], ["Se", "16b", 0.1225, 0.2146, 0.6289], ["Se", "16b", 0.1234, 0.037, 0.6249], ["Se", "16b", 0.1241, 0.0352, 0.1288], ["Se", "16b", 0.1236, 0.2144, 0.1262]]}}, "values": {"volume_Å3_per_atom": 28.13, "density_g_per_cm3": 4.61, "formation_energy_eV_per_atom": -1.105, "band_gap_eV": 1.85, "least_direct_gap_eV": 1.85, "magnetic_order": "none"}, "measured": ["Measured at an unlisted temperature: a = 21.760 Å, b = 21.858 Å and c = 13.406 Å (Assoud et al., Chemistry of Materials, 2004; COD 4000405). The relaxed volume is 1.2% smaller. In the measured cell, the relaxed fractional coordinates put every atom within 0.08 Å of its measured place."], "notes_on_the_results": {"notes": ["Relaxed SrMgSnSe₄: space group Fdd2, 56 atoms in the primitive cell, 28.13 Å³ per atom, 4.61 g/cm³", "Neighbours: Sr1, Sr2 and Sr3 have 8 Se at 3.17 to 3.31 Å. Mg1 and Mg2 have 4 Se at 2.53 to 2.63 Å [MgSe₄, with angles of 97 to 127°]. Sn1 and Sn2 have 4 Se at 2.53 to 2.58 Å [SnSe₄, with angles of 101 to 122°]. Se1, Se2, Se3, Se4, Se5, Se6, Se7 and Se8 have 1 Sn at 2.53 to 2.58 Å, 1 Mg at 2.53 to 2.63 Å and 2 Sr at 3.17 to 3.31 Å. The shortest Mg–Sn distance is 3.29 Å and Sr–Sn 4.00 Å.", "Formation energy: −1.105 eV per atom, from fcc Sr (space group Fm-3m), hcp Mg (space group P6_3/mmc), white Sn (space group I4_1/amd; PBE+D3 puts this form 49 meV per atom lower than grey Sn) and trigonal Se (space group P3_121).", "Magnetism: no moments survive from a start with parallel spins.", "Band gap (PBE+D3): 1.85 eV, direct, at Γ."]}, "run_times": {"this_calculation": ["The learned potential PET-MAD, first guess at the structure, which DFT may not use (56 atoms): 12 s on 4 vCPUs (Intel Xeon).", "PBE+D3 single point, 2 runs (56 atoms): 54 s (9 k-points, spin-polarised) and 57 s (3×3×3 k-mesh) on 16 vCPUs.", "PBE+D3 relaxation (56 atoms, 9 k-points, 7 steps): 59 s on 16 vCPUs (AMD EPYC).", "PBE+D3 single point with band energies, 2 runs (56 atoms, 2×2×2 k-mesh): 47 s (bands at 4 k-points) and 58 s (bands at 12 k-points) on 16 vCPUs.", "s-dftd3, D3 dispersion energies at several volumes (56 atoms): 1 s on 4 vCPUs (Intel Xeon).", "Together these used 74 vCPU-minutes."]}}